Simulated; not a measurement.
{"formula": "CuHgI2", "space_group": "P2/m", "property": "Bader charges", "method": {"name": "r²SCAN+rVV10, with Bader's analysis of the density", "program": "our DFT code", "known_error": "In our tests on over 100 crystals, our DFT code's and VASP's mean charges of an element differed by 0.01 e in the median, and by about 0.3 e at most, in perchlorates, where our DFT code's match a calculation with all the electrons."}, "notes": ["A Bader charge is not an oxidation state: in a salt it's usually smaller, and in an alloy it also counts how the atoms share the space.", "Our own script averages the atoms' charges, and gives any maximum of the density on a bond between two like atoms of a non-metal or metalloid to those atoms.", "The values leave out spin–orbit coupling.", "The remaining notes are on the crystal's structure and ground state.", "r²SCAN binds monovalent Cu in halides too weakly against divalent Cu and the metal, by 0.3 to 0.5 eV for each Cu atom in our tests against measurement. So it makes the real CuCl, CuBr and CuI unstable, and halides with less Cu too stable.", "r²SCAN+rVV10 puts Cu's and Ag's filled d levels too high, so such a compound's gap is typically 1 to 2 eV too narrow, and can close."], "structure": {"cell": {"a": 6.863, "b": 4.262, "c": 9.379, "beta": 108.74}, "sites": [["Cu", "2m", 0.0444, 0, 0.3752], ["Hg", "2n", 0.4431, 0.5, 0.1212], ["I", "2m", 0.3356, 0, 0.6384], ["I", "2n", 0.0943, 0.5, 0.2288]], "relaxed_in": "r²SCAN+rVV10", "starting_structure": "a calculated one from the Alexandria database"}, "values": {"mean_charges_e": {"Cu": 0.38, "Hg": 0.29, "I": -0.33}, "mean_basin_volumes_Å3": {"Cu": 15.5, "Hg": 31.0, "I": 41.0}}, "ground_state": {"method": "r²SCAN+rVV10", "program": "our DFT code", "energy_above_hull_meV_per_atom": 58, "magnetic_order": "none"}, "run_times": {"this_property": ["Our DFT code, r²SCAN+rVV10 single point with Bader charges (8 atoms, 144 k-points): 32 s on 4 vCPUs (Intel Xeon)."]}}